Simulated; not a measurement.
{"formula": "BaB4O7", "space_group": "Pmn2_1", "property": "relaxed structure and formation energy", "method": {"name": "r²SCAN", "program": "dft", "known_error": "On oxides and halides in our tests, it missed measured formation enthalpies by 0.07 eV per atom and volumes by 1% on average. Its competing phases and elements may have used any of our builds. Put on one zero, their energies agreed within 0.13 meV per atom in nine of ten, but about one magnetic run in fifty ended in another state."}, "notes": ["A learned potential took the relaxation's first steps, and DFT finished it. No distortion of lower symmetry was looked for, except any that an order of spins or orbitals brings, so the crystal may be unstable against one.", "The hull is built from a list of measured and predicted phases of these elements, in the same method. Most of those were relaxed by a learned potential and then loosely by DFT, which in a few left the potential's cell as it was.", "A label such as B1 counts that element's sites, in the structure's order.", "The formation energy is relative to bcc Ba, α-rhombohedral B and O₂ molecules.", "The gap in r²SCAN is typically 20 to 30% too narrow, by our tests."], "caution": "Some of these results are doubtful; see the notes after them.", "values": {"formation_energy_eV_per_atom": -2.806, "energy_above_hull_meV_per_atom": 0, "cohesive_energy_eV_per_atom": 6.7, "band_gap_eV": 7.54, "gap_is_direct": false, "least_direct_gap_eV": 7.91, "density_g_per_cm3": 4.56, "volume_Å3_per_atom": 8.87, "magnetic_order": "none", "dimensions_of_bonding": 3, "is_polar": true, "nearest_neighbours_Å": {"B–O": 1.41, "Ba–O": 2.66}, "neighbours": {"Ba": "15 O at 2.66 to 3.24 Å [1 more O at 3.44 Å]", "B1 and B2": "4 O at 1.41 to 1.58 Å", "O1, O2 and O3": "2 B at 1.41 to 1.46 Å (125 to 135° apart) and 2 Ba at 2.66 to 3.04 Å", "O4": "3 B (1 at 1.55, 1 at 1.57 and 1 at 1.58 Å) and 2 Ba at 3.19 and 3.23 Å"}, "shortest_distances_of_other_pairs_Å": {"Ba–B": 3.18}, "lowest_mixture_of_other_formulas": [{"formula": "Ba2B10O17", "space_group": "P-1", "share_of_atoms": 0.806, "formation_energy_eV_per_atom": -2.769, "structure_is_from": "the Materials Project"}, {"formula": "BaB2O4", "space_group": "P2_1/c", "share_of_atoms": 0.194, "formation_energy_eV_per_atom": -2.903, "structure_is_from": "our own calculations"}], "energy_above_that_mixture_meV_per_atom": -12}, "measured": ["Measured on BaB4O7 (monoclinic, P21/c): density 3.57 g/cm³ (single crystal)."], "structure": {"cell": {"a": 10.951, "b": 4.52, "c": 4.301}, "sites": [["Ba", "2a", 0, 0.2199, 0], ["B", "4b", 0.1232, 0.6752, 0.4689], ["B", "4b", 0.2481, 0.8219, -0.0026], ["O", "2a", 0, 0.7529, 0.5701], ["O", "4b", 0.1377, 0.7347, 0.1404], ["O", "4b", 0.1482, 0.3656, 0.5344], ["O", "4b", 0.2174, 0.8766, 0.6441]], "relaxed_in": "r²SCAN", "before_relaxation": {"source": "a calculated one from the Alexandria database", "space_group": "Pmn2_1", "cell": {"a": 11.063, "b": 4.563, "c": 4.348}, "sites": [["Ba", "2a", 0, 0.2209, 0], ["B", "4b", 0.1233, 0.6752, 0.4711], ["B", "4b", 0.2482, 0.8224, 0.0011], ["O", "2a", 0, 0.7505, 0.5715], ["O", "4b", 0.1381, 0.737, 0.1445], ["O", "4b", 0.1486, 0.3662, 0.5349], ["O", "4b", 0.2164, 0.8776, 0.6479]]}}, "notes_on_the_results": {"notes": ["Through its 15 O, Ba shares faces with 4 Ba and 2 B, edges with 12 B, and corners with 6 Ba and 4 B. Through its 4 O, B1 shares edges with 4 Ba, and corners with 1 Ba and 5 B (B–O–B 118 to 135°). Through its 4 O, B2 shares a face with 1 Ba, edges with 2 Ba, and corners with 1 Ba and 6 B (B–O–B 118 to 134°).", "The BaB₂O₄ in the mixture lies 8 meV per atom below a measured form, which is in space group R3c (COD 2015570).", "Another structure of this formula, one from the Materials Project in space group Pnma, lies 1 meV per atom below the crystal, which counts as a tie, and has nearly the same volume.", "The relaxed crystal is itself among the listed phases, one built by analogy.", "No moments survive from a start with parallel spins.", "The band gap is indirect, from a point near k = (0, 0.17, 0.43) to Γ. The least direct gap lies at a point near k = (0, 0.26, 0.21). Here k is in the reciprocal axes of the conventional cell."]}, "run_times": {"relaxation_and_ground_state": ["The learned potential PET-MAD, first guess at the structure, which DFT may not use (24 atoms): 18 s on 4 vCPUs (AMD EPYC).", "r²SCAN single point, 2 runs (24 atoms): 25 s (48 k-points, spin-polarised) and 25 s (192 k-points) on 4 vCPUs (AMD EPYC).", "r²SCAN relaxation (24 atoms, 48 k-points, 5 steps): 9 s on 16 vCPUs (AMD EPYC).", "r²SCAN single point with band energies, 2 runs (24 atoms, 48 k-points): 14 s (bands at 87 k-points) and 14 s (bands at 42 k-points) on 16 vCPUs (AMD EPYC).", "r²SCAN single point with band energies, 3 runs (24 atoms, 48 k-points): from 15 s (bands at 10 k-points) to 21 s (bands at 20 k-points) on 4 vCPUs (AMD EPYC), summing to 54 s.", "Together these used 18 vCPU-minutes."]}}